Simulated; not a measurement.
{"conductor": "TiSi2 (C54)", "space_group": "Fddd", "boundary": "(131) twin boundary", "disorientation_deg": 67, "guest": "Ni in place of Ti", "series": ["The resistance that guests add to the (131) twin boundary of TiSi2 (C54)", "The resistance that Ni adds to conductors' grain boundaries"], "method": "Landauer transmission at zero bias between two semi-infinite perfect crystals, from plane-wave PAW DFT in our DFT code, in r²SCAN, PBEsol and LAK (the meta-GGA of Lebeda, Aschebrock and Kümmel), all on one structure. The junction's potential comes from a slab of 132 atoms, with about 15 Å or more of each crystal, k-points that span 38 Å or more, a Gaussian smearing of 0.1 eV and no search for lower electronic states. Each crystal's potential comes from a bulk run of its own. The plane waves fade out smoothly around 480 eV in r²SCAN, 360 eV in PBEsol and 570 eV in LAK. The conductance per area, G, is averaged over the electrons' energies at 300 K, with the atoms at rest, and is summed over 733 inequivalent k-points in r²SCAN, which the program refined. With G₁ and G₂ the perfect crystals' ballistic conductances, the specific resistance is 1/G − (1/G₁ + 1/G₂)/2, a formula that takes the arriving electrons' directions to be randomised. 1 fΩ m² is 10⁻¹⁵ Ω m². Those sizes and methods are of the cell with 2.74 guests per nm². The clean boundary has the same cutoffs, in its own repeat.", "structure_found_by": "The clean boundary is flat, ordered and at 0 K. 1,175 trials on interatomic potentials, ranked by the learned potential PET-MAD, proposed its forms, at the crystal's own composition. r²SCAN relaxed the best in a periodic bicrystal, whose boundaries are about 14 Å apart, and this is the lowest that ended soundly, or the simplest that ties with it. It was then set between two perfect crystals at r²SCAN's lattice, which were held at the offset of that bicrystal's grains, and r²SCAN relaxed the 21 Å between them again, in a slab with about 7 Å or more of each. At 1.37 guests per nm², a learned potential proposed the guest's sites, r²SCAN relaxed 7 of them, and the lowest sound one was taken. Each denser cell starts from that site in a smaller repeat, with no new search, so it needn't be the lowest form at its coverage, and whether it would form wasn't calculated. Every cell was relaxed as a bicrystal with guests at one of its two boundaries, whose grains could part and slide, and then between perfect crystals as the clean one was. The guests are an ordered array, and not a random one. The dilute guest had no moment over 0.1 μB, so no cell has spin.", "tests": "On 15 ordered grain boundaries in 11 conductors, 25 Å of each crystal in the slab changed the resistance by at most 0.5%. Relaxing a region about 10 Å thicker around each of those boundaries changed its resistance by at most 2%. As a second code, SIESTA with TBtrans repeated 200 of our smaller ordered boundaries in PBEsol, on the same structures and by the same formula. Of those, 95 had a guest, and 183 were drawn at random. It gave no result on 2 more. Our DFT code's whole resistance differed from SIESTA's by a median 1.3%, and by at most 20%. In seven null tests, in which the guest was the host's own atom in a shaken supercell, the resistance came within 1.5% of the clean boundary's, and our margin for a real change is twice that. Without the refined run, what the guests add in the main method moved by a median 0.2% of the clean boundary's resistance, and by at most 3%, in 51 cells of 19 cases. A null test at copper's coherent twin was then 3.6% off, so without that run the margin is 7% at a boundary that reflects under a tenth.", "lab_check": "We found no usable measurement of what a known amount of an impurity adds to a boundary's resistance. On elemental metals' clean boundaries this method missed its lab check, as in earlier studies, since real polycrystals resisted up to several times as much.", "the_dilute_site": {"about": "In r²SCAN, PBEsol and RPBE, on r²SCAN's structures, scaled to each method's lattice, at a fixed length and at 0 K. A negative energy favours the boundary over the guest's lowest such site in the bulk. In 20 tests, twice the area moved such an energy by about 0.04 eV on average (3 to 6% of the mean size), and by 0.2 eV at most. The lab check above isn't of these energies.", "sort": "in place of Ti", "distance_from_the_boundary's_plane_A": 2.31, "segregation_energy_eV": {"r²SCAN": -0.79, "PBEsol": -0.75, "RPBE": -0.72}}, "by_coverage": [{"guests_per_nm2": 1.37, "guests'_spacing_along_their_rows_and_between_those_A": [8.3, 8.8], "doubts": ["Some of these results are doubtful; see the notes after them."], "results": {"r²SCAN": {"specific_resistance_fOhm_m2": 2.11, "conductance_per_fOhm_m2": 0.2695, "perfect_crystal's_ballistic_conductance_per_fOhm_m2": 0.624, "percent_of_channels_reflected": 56.8, "program's_estimate_of_the_k_sum's_error_in_the_conductance_percent": 0.7}, "PBEsol": {"specific_resistance_fOhm_m2": 2.11, "conductance_per_fOhm_m2": 0.2694, "perfect_crystal's_ballistic_conductance_per_fOhm_m2": 0.623, "percent_of_channels_reflected": 56.7, "program's_estimate_of_the_k_sum's_error_in_the_conductance_percent": 0.7}, "LAK": {"specific_resistance_fOhm_m2": 2.08, "conductance_per_fOhm_m2": 0.2722, "perfect_crystal's_ballistic_conductance_per_fOhm_m2": 0.628, "percent_of_channels_reflected": 56.7, "program's_estimate_of_the_k_sum's_error_in_the_conductance_percent": 0.7}}, "clean_boundary's_specific_resistance_fOhm_m2": {"r²SCAN": 1.94, "PBEsol": 1.92, "LAK": 1.91}, "added_resistance_fOhm_m2": {"r²SCAN": 0.17, "PBEsol": 0.19, "LAK": 0.17}, "added_as_percent_of_the_clean": {"r²SCAN": 9, "PBEsol": 10, "LAK": 9}, "agreement": "All 3 methods with a value have it raise the resistance, by 9% to 10%.", "in_r²SCAN": {"guest's_neighbours_within_1.25_times_its_shortest_bonds_A": {"Si": [2.34, 2.36, 2.46, 2.47, 2.48, 2.6, 2.69], "Ti": [2.93]}, "widening_over_the_clean_boundary_A": 0.01, "grains'_slide_from_the_start_A": 0.01, "largest_change_in_a_distance_under_3.5_A_from_the_start_A": 0.02, "guest's_Bader_charge_e": -0.35}, "notes_on_the_results": {"doubts": ["In r²SCAN and PBEsol and LAK this cell or the clean one lacks the second, refined self-consistent run, so their difference is less sure."]}}, {"guests_per_nm2": 2.74, "guests'_spacing_along_their_rows_and_between_those_A": [4.9, 7.5], "doubts": ["Some of these results are doubtful; see the notes after them."], "results": {"r²SCAN": {"specific_resistance_fOhm_m2": 2.28, "conductance_per_fOhm_m2": 0.2575, "perfect_crystal's_ballistic_conductance_per_fOhm_m2": 0.624, "percent_of_channels_reflected": 58.7, "program's_estimate_of_the_k_sum's_error_in_the_conductance_percent": 0.7}, "PBEsol": {"specific_resistance_fOhm_m2": 2.3, "conductance_per_fOhm_m2": 0.2561, "perfect_crystal's_ballistic_conductance_per_fOhm_m2": 0.623, "percent_of_channels_reflected": 58.9, "program's_estimate_of_the_k_sum's_error_in_the_conductance_percent": 0.7}, "LAK": {"specific_resistance_fOhm_m2": 2.24, "conductance_per_fOhm_m2": 0.261, "perfect_crystal's_ballistic_conductance_per_fOhm_m2": 0.628, "percent_of_channels_reflected": 58.4, "program's_estimate_of_the_k_sum's_error_in_the_conductance_percent": 0.7}}, "clean_boundary's_specific_resistance_fOhm_m2": {"r²SCAN": 1.94, "PBEsol": 1.92, "LAK": 1.91}, "added_resistance_fOhm_m2": {"r²SCAN": 0.34, "PBEsol": 0.38, "LAK": 0.33}, "added_as_percent_of_the_clean": {"r²SCAN": 17, "PBEsol": 20, "LAK": 17}, "agreement": "All 3 methods with a value have it raise the resistance, by 17% to 20%.", "in_r²SCAN": {"guest's_neighbours_within_1.25_times_its_shortest_bonds_A": {"Si": [2.33, 2.43, 2.43, 2.56, 2.63, 2.71, 2.72, 2.74, 2.9]}, "widening_over_the_clean_boundary_A": -0.01, "grains'_slide_from_the_start_A": 0.04, "largest_change_in_a_distance_under_3.5_A_from_the_start_A": 0.27, "guest's_Bader_charge_e": -0.31}, "notes_on_the_results": {"doubts": ["In r²SCAN and PBEsol and LAK this cell or the clean one lacks the second, refined self-consistent run, so their difference is less sure."]}}], "the_boundary": {"about": "In r²SCAN, for the clean boundary in the periodic bicrystal. A bond joins unlike atoms within 3.47 Å. An atom is disturbed if its neighbours lie, as a root mean square, over a tenth of the shortest bond from their places in either grain.", "lattice_constants_A": [4.779, 8.228, 8.521], "energy_J_m2": 0.543, "excess_volume_A3_per_A2": -0.03, "repeat's_area_A2": 36.6, "the_boundary's_plane_is": "no mirror or glide plane", "disturbed_atoms_per_nm2": 32.8, "net_bonds_missing_per_nm2": 2.7, "shortest_distances_A": {"bicrystal": {"Si–Si": 2.42, "Si–Ti": 2.49, "Ti–Ti": 3.11}, "bulk": {"Si–Si": 2.52, "Si–Ti": 2.55, "Ti–Ti": 3.19}}}, "structure_at_2.74_guests_per_nm2": {"guest's_place_among_the_atoms_between_counted_from_0": 21, "repeat_in_the_plane_A": [[4.885, 0.0, 0.0], [1.3787, 7.4844, 0.0]], "lower_crystal": {"fills_the_heights_below_A": 2.973, "vectors_A": [[-4.885, 0.0, 0.0], [-1.3787, -7.4844, 0.0], [-2.5475, -3.482, 2.2912]], "atoms_A": [["Ti", 2.496, 3.428, 12.424], ["Ti", 3.769, 4.038, 9.56], ["Si", 5.043, 3.913, 5.579], ["Si", 5.043, 5.383, 7.813], ["Si", 3.769, 2.511, 7.24], ["Si", 3.769, 5.564, 11.88]]}, "atoms_between_A": [["Si", 3.876, 4.863, 3.239], ["Ti", 5.044, 2.389, 3.261], ["Si", 2.705, 7.396, 3.294], ["Si", 1.432, 6.0, 4.952], ["Ti", 2.604, 3.52, 4.991], ["Si", 3.768, 1.047, 5.011], ["Si", 1.325, 1.382, 5.522], ["Ti", 3.874, 6.389, 5.547], ["Si", 5.048, 3.912, 5.573], ["Si", 3.774, 2.512, 7.229], ["Ti", 0.051, 0.031, 7.271], ["Si", 2.599, 5.048, 7.295], ["Si", 5.037, 5.393, 7.814], ["Ti", 1.33, 2.906, 7.861], ["Si", 2.492, 0.433, 7.873], ["Si", 2.604, 6.544, 9.52], ["Si", 4.904, 1.57, 9.546], ["Ti", 3.767, 4.05, 9.556], ["Si", 2.51, 1.879, 10.077], ["Si", 1.335, 4.455, 10.136], ["Ti", 5.038, 6.914, 10.157], ["Ni", 1.123, 0.671, 11.51], ["Si", 4.917, 3.144, 11.787], ["Si", 3.794, 5.606, 11.98], ["Si", 3.731, 0.967, 12.311], ["Si", 1.397, 5.908, 12.326], ["Ti", 2.477, 3.403, 12.391], ["Si", 1.036, 1.885, 13.927], ["Ti", 4.898, 4.492, 14.114], ["Si", 3.677, 6.911, 14.183], ["Si", 6.082, 6.647, 14.723], ["Ti", 3.545, 1.592, 14.756], ["Si", 2.458, 4.004, 14.859], ["Ti", 1.157, 0.485, 16.349], ["Si", 3.717, 5.501, 16.362], ["Si", 4.87, 2.965, 16.433], ["Si", 2.419, 2.618, 16.95], ["Ti", 1.27, 5.089, 16.968], ["Si", 3.606, 0.08, 17.045], ["Si", 4.882, 1.476, 18.693], ["Ti", 3.706, 3.946, 18.708], ["Si", 2.534, 6.432, 18.728], ["Si", 4.977, 6.085, 19.251], ["Ti", 2.439, 1.081, 19.279], ["Si", 1.265, 3.563, 19.303], ["Si", 2.539, 4.957, 20.965], ["Ti", 1.368, 7.433, 20.996], ["Si", 3.709, 2.426, 21.028], ["Si", 1.266, 2.086, 21.538], ["Ti", 4.978, 4.563, 21.562], ["Si", 3.811, 7.039, 21.597], ["Si", 3.705, 0.954, 23.256], ["Ti", 2.539, 3.435, 23.288], ["Si", 1.37, 5.909, 23.308]], "upper_crystal": {"fills_the_heights_above_A": 23.573, "vectors_A": [[4.885, 0.0, 0.0], [1.3787, 7.4844, 0.0], [2.5475, 3.482, 2.2912]], "atoms_A": [["Ti", 3.812, 4.042, 26.151], ["Ti", 2.538, 3.431, 23.287], ["Si", 1.265, 3.556, 19.306], ["Si", 1.265, 2.086, 21.54], ["Si", 2.538, 4.958, 20.967], ["Si", 2.538, 1.905, 25.607]]}}, "run_times": ["r²SCAN relaxation between two leads, in our DFT code (90 atoms): 16 s on one H200.", "r²SCAN relaxation of a bicrystal and its third vector, in our DFT code (144 atoms): 15 s on one H100.", "r²SCAN relaxation of a bicrystal and its third vector, in our DFT code (144 atoms): 221 s on 32 vCPUs (Intel Xeon).", "r²SCAN relaxation between two leads, in our DFT code, 2 runs (90 to 180 atoms): 14 to 15 s each on one H100.", "r²SCAN transmission in our DFT code, 3 runs (132 to 264 atoms): 1,044 to 4,161 s each on 32 vCPUs (AMD EPYC, Intel Xeon).", "PBEsol transmission in our DFT code, 2 runs (132 to 264 atoms): 854 to 2,909 s each on 32 vCPUs (AMD EPYC, Intel Xeon).", "LAK transmission in our DFT code, 3 runs (132 to 264 atoms): 2,499 to 6,723 s each on 32 vCPUs (Intel Xeon).", "PBEsol transmission in our DFT code (132 atoms): 87 s on one H100.", "r²SCAN relaxation of a bicrystal and its third vector, in our DFT code, 2 runs (72 atoms): 127 to 142 s each on 16 vCPUs (Intel Xeon)."]}